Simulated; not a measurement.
{"formula": "HoAu3", "space_group": "Pmmn", "property": "relaxed structure and ground state", "method": {"name": "PBE+D3", "program": "our DFT code", "in_general": "The crystal is relaxed with density functional theory in our DFT code, a plane-wave PAW code, using PBE+D3, with spin. That is PBE, a GGA functional, with the D3(BJ) correction for dispersion forces. DFT starts from a learned potential's guess (PET-MAD or PET-OMat) where that lies near the starting structure, and from the starting structure too where the guess goes far. A few collinear magnetic orders are tried wherever a moment survives, and the relaxation keeps the starting symmetry unless such an order lowers it. All this is at 0 K, for perfectly ordered crystals, without zero-point energy, spin–orbit coupling or a Hubbard U.", "caveats": ["Holding 4f in the core can leave false steps in formation energy against La and Lu, which keep it in the valence. We haven't measured them in PBE+D3. A frozen 4f shell overstates the lanthanides' contraction. In our r²SCAN tests against measured cells, insulators' volumes were typically 2% too large with Pr or Nd and 1 to 2% too small with Dy to Tm, against 0.5% too large with Y, La or Lu.", "Our PAW files hold the 4f electrons of Ho in the core, as those of a trivalent ion, so its 4f moments and levels are left out unless a method treats that shell by name."]}, "notes": ["Ho is calculated as trivalent, with its 4f electrons held in the core, so their moment and levels are left out. Its PAW file is pslibrary's, regenerated by Quantum ESPRESSO 7.5's atomic code with an added f projector that was set by agreement with VASP.", "Holding 4f in the core can leave false steps in formation energy against La and Lu, which keep it in the valence. We haven't measured them in PBE+D3. A frozen 4f shell overstates the lanthanides' contraction. In our r²SCAN tests against measured cells, insulators' volumes were typically 2% too large with Pr or Nd and 1 to 2% too small with Dy to Tm, against 0.5% too large with Y, La or Lu."], "structure": {"origin_choice": 2, "cell": {"a": 4.967, "b": 6.044, "c": 5.101}, "sites": [["Ho", "2a", 0.25, 0.25, 0.1566], ["Au", "2b", 0.25, 0.75, 0.1666], ["Au", "4e", 0.25, -0.0049, 0.6621]], "relaxed_in": "PBE+D3", "starting_structure": "a measured one from the Crystallography Open Database", "before_relaxation": {"space_group": "Pmmn", "origin_choice": 2, "cell": {"a": 4.966, "b": 6.06, "c": 5.086}, "sites": [["Ho", "2a", 0.25, 0.25, 0.155], ["Au", "2b", 0.25, 0.75, 0.155], ["Au", "4e", 0.25, 0, 0.655]]}}, "values": {"volume_Å3_per_atom": 19.14, "density_g_per_cm3": 16.39, "formation_energy_eV_per_atom": -0.739, "band_gap_eV": 0.0, "magnetic_order_without_4f_moments": "none"}, "measured": ["Measured at an unlisted temperature: a = 4.966 Å, b = 6.060 Å and c = 5.086 Å (McMasters et al., Journal of the Less Common Metals, 1971; COD 1510499). The relaxed volume is 0.1% larger. In the measured cell, the relaxed fractional coordinates put every atom within 0.06 Å of its measured place."], "notes_on_the_results": {"notes": ["Relaxed HoAu₃: space group Pmmn, 8 atoms in the primitive cell, 19.14 Å³ per atom, 16.39 g/cm³", "Neighbours: Ho has 12 Au at 2.96 to 3.04 Å [anticuboctahedron]. Au1 has 8 Au (2 at 2.93, 2 at 2.97 and 4 at 3.05 Å) and 4 Ho (2 at 2.98 and 2 at 3.02 Å) [anticuboctahedron]. Au2 has 8 Au at 2.93 to 3.08 Å and 4 Ho (1 at 2.96, 1 at 3.00 and 2 at 3.04 Å) [anticuboctahedron].", "Formation energy: −0.739 eV per atom, from hcp Ho (space group P6_3/mmc) and fcc Au (space group Fm-3m).", "Magnetism: no moments. No lower state came from starting with parallel spins. Ho's 4f moment is left out, since its 4f electrons are held in the core.", "Band gap (PBE+D3): none, so it is a metal. The density of states at the Fermi level, averaged over about 0.1 eV, is 0.33 per eV per atom."]}, "run_times": {"this_calculation": ["Our DFT code, PBE+D3 single point, 5 runs (8 atoms): from 6 s (200 k-points, light settings) to 19 s (200 k-points, spin-polarised, light settings) on 4 vCPUs (AMD EPYC), summing to 59 s.", "Our DFT code, PBE+D3 relaxation (8 atoms, 240 k-points, 6 steps): 46 s on 4 vCPUs (AMD EPYC).", "Our DFT code, PBE+D3 relaxation (8 atoms, 588 k-points, 4 steps): 22 s on 16 vCPUs (AMD EPYC).", "Our DFT code, PBE+D3 single point with band energies (8 atoms, 300 k-points, bands at 255 k-points): 28 s on 4 vCPUs (AMD EPYC).", "s-dftd3, D3 dispersion energies at several volumes (8 atoms): 1 s on 4 vCPUs (Intel Xeon).", "Together these used 15 vCPU-minutes."]}}